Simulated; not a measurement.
{"material": "A free film of monoclinic (P2₁/c) ZrO2 with (100) faces, 6 layers of cations thick, at its crystal's own lattice, with 2 × (H2O taken up) on each face of the cell", "series": ["A free film of ZrO2 with faces that come from the fluorite cube's {100}, 6 layers of cations thick, at its crystal's own lattice, with 2 × (H2O taken up) on each face of the cell. What changes is the phase and its face.", "A free film of monoclinic (P2₁/c) ZrO2 with (100) faces, 6 layers of cations thick, at its crystal's own lattice, with both faces ended alike. What changes is the ending.", "A free film of a compound in the phase monoclinic (P2₁/c) with (100) faces, 6 layers of cations thick, at its crystal's own lattice, with 2 × (H2O taken up) on each face of the cell. What changes is the compound.", "A free film of monoclinic (P2₁/c) ZrO2 with (100) faces, 6 layers of cations thick, at its crystal's own lattice, with n × (H2O taken up) on each face of the cell. What changes is the number n."], "method": "Plane-wave PAW DFT in VASP 6.6.1, with static nuclei and a 600 eV cutoff, on a neutral periodic film of Zr12O28H8 with 14 Å of vacuum and a dipole correction. It was cut from the crystal's r²SCAN+rVV10 structure (indexed on a cell of 5.130, 5.234 and 5.291 Å at 90.0°, 99.1° and 90.0°), with a face of 5.234 × 5.291 Å at 90.0°. Energies are on a 2×2 k-mesh that is shifted off Γ. Levels are on a 2×2 one with Γ, which can miss a band's edge, and so are HSE06's energies, as differences from r²SCAN+rVV10's. One-shot HSE06 is HSE06's energy and levels on r²SCAN+rVV10's orbitals, without self-consistency. There is no vibrational energy, substrate or electrode. The learned potential PET-MAD, with an electrostatic term of ours, relaxed 543 arrangements of a face on 1 cut of the crystal, with the inside held, and then 47 whole films. It also relaxed 5 starts made from the forms that like films take at another thickness or strain, in a smaller cell or in a like compound. This film comes from such a start. With steps from PET-MAD, r²SCAN+rVV10 relaxed 8 structures, and this is the lowest that keeps the phase. The others ended +0.06, +0.14, +0.14, +0.14, +0.14, +0.23 and +0.23 eV from it. No larger cell was searched, and no other phase unless this film or a like one fell into it. Every atom was free, with no symmetry. The other functionals' values are single points on that structure and on its crystal's. By our own marks, a film keeps its phase if at most a twentieth of its middle layers' bonds break, as few are new, and as vectors they lie within 0.42 Å of the crystal's on average. A bond that moves by over 1.2 Å counts as broken.", "known_errors": ["r²SCAN+rVV10's adsorption energies of water, with no vibrations, against 10 heats measured on oxides' powders: 39% off on average (our mark is 25%), and 10 are too large in size; the changes between them are 59% off (mark 50%), and 26 of 33 go the right way. This missed our marks.", "r²SCAN+rVV10's adsorption energies of water and ammonia, with no vibrations, against 6 from thermal desorption off single faces of TiO2 and MgO: 24% off on average (our mark is 25%), and 5 are too large in size; the changes between them are 40% off (mark 50%), and 6 of 6 go the right way. This met our marks.", "r²SCAN+rVV10's surface energies with water, against 7 measured on powders: 62% off on average (our mark is 25%), and 0 are too large in size; the changes between them are 92% off (mark 50%), and 13 of 17 go the right way. This missed our marks.", "The crystals' ionisation energies in HSE06, one-shot or self-consistent, against 9 from photoemission on oxides and GaN: 7% off on average (our mark is 10%), and 3 are too large in size; the changes between them are 71% off (mark 50%), and 24 of 27 go the right way. This missed our marks.", "A search with twice the effort, from another seed, found a lower form, by over 0.02 J/m², in 3 of 34 films with an ending or moved ions that keep their phase. The largest gain was 0.09 J/m², or 8% of their mean surface energy.", "The records give the forms so found, but a film with no such start may have missed as much.", "With hydrogen on the faces, the levels depend on which of several nearly tied arrangements is lowest. In 33 of our first 94 watered films with several forms, those within 0.1 eV of each other differed by over 0.5 eV in the vacuum's step, and by up to 1.9 eV, or 30% of an ionisation energy.", "In PBEsol, Quantum ESPRESSO's energies for each area differ from VASP's by 1.1% on average, in 82 of our bare films.", "On average over the 319 of our bare ZrO2 films that had both, one-shot HSE06 differs from self-consistent HSE06 by 0.2% in the energy for each area, +0.05 eV (+0.6%) in the ionisation energy and +0.12 eV (+2.4%) in the gap."], "thickness_at_the_crystal's_density_nm": 1.52, "r²SCAN+rVV10_phase": "Of the 44 bonds that its middle has as cut, it has broken 0, and it has made 0 new. As vectors they lie 0.02 Å from the crystal's. The coordination there is 6.7. So it keeps its phase.", "energies": {"about": "The film's energy over that of its crystal and the gases, for the area of its two faces, so it's their mean. The cell takes up 4 H2O, as free molecules at 0 K.", "surface_energy_J_per_m2": {"r²SCAN+rVV10": -0.133, "r²SCAN": -0.174, "PBEsol": -0.154, "LDA": -0.448, "one-shot HSE06": -0.065, "HSE06": -0.069}, "the_compound's_usual_phase": "monoclinic (P2₁/c)", "the_film's_energy_over_that_phase's_crystal_and_the_gases_meV_per_cation": {"r²SCAN+rVV10": -38.4, "r²SCAN": -50.2, "PBEsol": -44.4, "LDA": -129.1, "one-shot HSE06": -18.6, "HSE06": -19.8}, "coverage": "7.22 × (H2O taken up) per nm²", "energy_of_the_change_from_the_bare_film_eV": {"for": "each (H2O taken up)", "r²SCAN+rVV10": -1.801, "r²SCAN": -1.647, "PBEsol": -1.513, "LDA": -1.959, "one-shot HSE06": -1.461, "HSE06": -1.463, "methods_agree_on_the_sign": "yes"}}, "r²SCAN+rVV10_stress": {"about": "The film's stress beyond its crystal's, as the mean of its two faces. It's positive where a face would shrink, and x is along the cell's first axis.", "surface_stress_N_per_m": {"xx": -0.41, "yy": -2.64, "xy": 0.01}}, "levels_eV": {"the_top's_vacuum_over_the_bottom's": {"r²SCAN+rVV10": 0.0, "r²SCAN": 0.0, "PBEsol": 0.0, "LDA": 0.0, "HSE06": 0.0}, "about_the_edges": "Against the vacuum beside each face. The film's own edges are its last filled and first empty levels, wherever in the film they lie. The crystal's edges are those of the bulk, placed by the mean potential at the middle layers' cations, so they leave out surface states and confinement.", "the_film's_own_edges": {"r²SCAN+rVV10": {"top": {"ionisation_energy": 5.24, "electron_affinity": 1.08}, "bottom": {"ionisation_energy": 5.24, "electron_affinity": 1.08}, "gap": 4.16}, "one-shot HSE06": {"top": {"ionisation_energy": 5.98, "electron_affinity": 0.64}, "bottom": {"ionisation_energy": 5.98, "electron_affinity": 0.64}, "gap": 5.35}, "HSE06": {"top": {"ionisation_energy": 5.92, "electron_affinity": 0.67}, "bottom": {"ionisation_energy": 5.92, "electron_affinity": 0.67}, "gap": 5.25}}, "the_crystal's_edges": {"r²SCAN+rVV10": {"top": {"ionisation_energy": 5.34, "electron_affinity": 1.2}, "bottom": {"ionisation_energy": 5.34, "electron_affinity": 1.2}, "gap": 4.14}, "one-shot HSE06": {"top": {"ionisation_energy": 6.08, "electron_affinity": 0.76}, "bottom": {"ionisation_energy": 6.08, "electron_affinity": 0.76}, "gap": 5.32}, "HSE06": {"top": {"ionisation_energy": 6.02, "electron_affinity": 0.8}, "bottom": {"ionisation_energy": 6.02, "electron_affinity": 0.8}, "gap": 5.22}}, "change_in_the_crystal's_ionisation_energy_from_the_bare_film_as_the_faces'_mean": {"r²SCAN+rVV10": -2.44, "one-shot HSE06": -2.43, "HSE06": -2.5, "methods_agree_on_the_sign": "yes"}}, "r²SCAN+rVV10_structure": {"about": "Coordinations are Hoppe's effective ones, with their weighted bond lengths. An anion's charge is Bader's, with its hydrogens'. A face's anions are those down to 1.2 Å under its outer layer of cations.", "space_group_within_0.05_A": "P2_1/c", "its_cut_leaves_two_like_faces": true, "the_crystal": {"coordination": 6.7, "bond_A": 2.143, "bader_charge_e": 2.67, "anions": ["4 O on 3 cations at 2.10 Å, -1.31 e", "4 O on 4 cations at 2.21 Å, -1.36 e"]}, "layers_of_cations_from_the_top": {"coordination": [6.8, 6.7, 6.7, 6.7, 6.7, 6.8], "bond_A": [2.138, 2.143, 2.142, 2.142, 2.143, 2.138], "bader_charge_e": [2.71, 2.68, 2.67, 2.67, 2.68, 2.71]}, "spacings_between_them_A": [2.795, 2.28, 2.8, 2.279, 2.796], "their_changes_from_the_crystal's_percent": [-0.2, 0.7, -0.1, 0.7, -0.2], "each_face's_anions_and_any_foreign_ones_inside": {"top": ["2 O on 3 cations at 2.10 Å, -1.30 e", "4 OH on 2 cations at 2.19 Å, -0.70 e"], "bottom": ["2 O on 3 cations at 2.10 Å, -1.30 e", "4 OH on 2 cations at 2.19 Å, -0.70 e"]}, "cell_A": [[5.234, 0.0, 0.0], [0.0, 5.291, 0.0], [0.0, 0.0, 31.2]], "fractional_positions": {"H": "0.1184 0.4464 0.7751; 0.3811 0.9463 0.7751; 0.9243 0.6441 0.7363; 0.5751 0.1441 0.7362; 0.0752 0.5099 0.2638; 0.4242 0.0100 0.2638; 0.8812 0.7078 0.2249; 0.6184 0.2078 0.2249", "O": "0.1852 0.3956 0.7479; 0.3142 0.8956 0.7479; 0.7981 0.7780 0.7340; 0.7012 0.2781 0.7339; 0.1810 0.7703 0.6733; 0.3181 0.2704 0.6733; 0.6761 0.5808 0.6519; 0.8231 0.0809 0.6519; 0.2429 0.5141 0.5895; 0.2561 0.0141 0.5894; 0.7424 0.9854 0.5732; 0.7565 0.4853 0.5732; 0.1597 0.9043 0.5118; 0.3390 0.4044 0.5118; 0.6599 0.7492 0.4882; 0.8392 0.2493 0.4882; 0.2424 0.6680 0.4268; 0.2566 0.1680 0.4268; 0.7428 0.1396 0.4105; 0.7561 0.6396 0.4105; 0.1754 0.0721 0.3481; 0.3236 0.5722 0.3481; 0.6806 0.8839 0.3267; 0.8186 0.3839 0.3266; 0.2980 0.8760 0.2661; 0.2013 0.3760 0.2660; 0.6852 0.2586 0.2521; 0.8141 0.7586 0.2521", "Zr": "0.4663 0.5917 0.7075; 0.0330 0.0916 0.7075; 0.9613 0.7546 0.6179; 0.5376 0.2546 0.6179; 0.0398 0.2448 0.5449; 0.4589 0.7448 0.5449; 0.5399 0.4088 0.4551; 0.9590 0.9088 0.4551; 0.0377 0.3987 0.3821; 0.4614 0.8987 0.3821; 0.5330 0.5625 0.2925; 0.9662 0.0625 0.2925"}}, "notes_on_the_results": {"doubts": ["It lies on another cut of the crystal than the one that breaks the fewest bonds, on which it ended higher or left its phase. Like films may lie on either cut, and a difference between them can be mainly due to that.", "The bare film that its change counts from lies on another cut of the crystal, so that change includes rearranging the film from one cut to the other."]}, "run_times": ["a crystal's r²SCAN+rVV10 relaxation in VASP, with steps from PET-MAD (12 atoms): 274 s on 16 vCPUs (AMD EPYC).", "a search of the faces with the learned potential PET-MAD, 5 runs (36 to 48 atoms): 123 to 351 s each on 16 vCPUs (AMD EPYC, Intel Xeon).", "a film's r²SCAN+rVV10 relaxation in VASP, with steps from PET-MAD, 10 runs (36 to 48 atoms): 363 to 1,826 s each on 16 vCPUs (AMD EPYC, Intel Xeon).", "relaxations with the learned potential PET-MAD, 4 runs (36 to 48 atoms): 18 to 35 s each on 8 vCPUs (AMD EPYC, Intel Xeon).", "a film's single points in VASP, in r²SCAN+rVV10, r²SCAN, PBEsol and the LDA, with Bader's charges by critic2, 2 runs (36 to 48 atoms): 609 to 1,192 s each on 16 vCPUs (AMD EPYC, Intel Xeon).", "a film's one-shot HSE06 single point in VASP, after one in r²SCAN+rVV10, 2 runs (36 to 48 atoms): 437 to 841 s each on 16 vCPUs (AMD EPYC, Intel Xeon).", "a film's HSE06 single point in VASP, after one in r²SCAN+rVV10, 2 runs (36 to 48 atoms): 2,737 to 3,109 s each on 32 vCPUs (AMD EPYC).", "a crystal's single points in VASP, in r²SCAN+rVV10, r²SCAN, PBEsol and the LDA, with Bader's charges by critic2 (12 atoms): 187 s on 8 vCPUs (AMD EPYC).", "a crystal's one-shot HSE06 single point in VASP, after one in r²SCAN+rVV10, 2 runs (12 atoms): 177 to 197 s each on 8 vCPUs (AMD EPYC).", "a crystal's HSE06 single point in VASP, after one in r²SCAN+rVV10 (12 atoms): 854 s on 16 vCPUs (AMD EPYC).", "a crystal's single points in VASP, in r²SCAN+rVV10, r²SCAN, PBEsol and the LDA, with Bader's charges by critic2 (12 atoms): 179 s on 16 vCPUs (AMD EPYC).", "a crystal's HSE06 single point in VASP, after one in r²SCAN+rVV10 (12 atoms): 1,148 s on 32 vCPUs (AMD EPYC).", "a molecule's r²SCAN+rVV10 relaxation in VASP, and its single points in the other functionals (3 atoms): 457 s on 16 vCPUs (AMD EPYC)."]}